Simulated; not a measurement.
{"formula": "Ag2GeTeS2", "space_group": "Imm2", "property": "point defect", "of": {"defect": "V on Ge's site"}, "method": {"name": "r²SCAN+rVV10 supercell at one k-point, searched from several starting structures in PBEsol, corrected for its size, and set against HSE06's band edges", "program": "VASP 6.6.1, with our DFT code for the band edges and the permittivity, and pydefect 0.10.1 for the correction", "known_error": "Twenty-nine levels of Ti to Cu, nearly all in tetrahedral semiconductors, were 0.2 eV from measured ones on average, but both in gaps of over 3.5 eV were 0.8 too high; formation energies were 0.5 eV off for Schottky and Frenkel pairs, nearly all in halides, and a like calculation of neutral oxygen vacancies was 0.8 eV off."}, "notes": ["Where V has a partly filled d or f shell, its levels are less sure, since r²SCAN misplaces such a shell.", "The remaining notes are on the crystal's structure and ground state.", "r²SCAN+rVV10 puts Cu's and Ag's filled d levels too high, so such a compound's gap is typically 0.6 to 1.1 eV too narrow, and can close."], "caution": "Some of these results are doubtful; see the notes after them.", "structure": {"cell": {"a": 4.113, "b": 11.938, "c": 6.065}, "sites": [["Ag", "4d", 0, 0.3204, 0], ["Ge", "2a", 0, 0, 0.0779], ["Te", "2b", 0, 0.5, 0.3006], ["S", "4d", 0, 0.1577, 0.2643]], "relaxed_in": "r²SCAN+rVV10", "starting_structure": "a calculated one, made by putting other elements into a structure from the Materials Project or the Crystallography Open Database and relaxing it with the learned potential PET-OMat"}, "values": {"host_band_gap_eV": 0.98, "stable_charges": [0, -1], "transition_levels": [{"charges": "0/-1", "above_valence_band_eV": 0.88, "below_conduction_band_eV": 0.1}], "formation_energy_with_fermi_level_at_valence_band_top_eV": {"+1": 1.19, "0": 1.17, "-1": 2.05, "-2": 3.91}, "formation_energy_with_fermi_level_in_mid_gap_eV": 1.17, "growth_for_these_energies": {"favours_the_defect": "most", "chemical_potentials_from_elements_at_0_K_eV": {"V": -2.53, "Ge": -0.38}, "in_equilibrium_with": ["the phases into which the crystal would decompose, in its place", "solid Ag₂Te from the Materials Project", "solid GeS₂ from the Materials Project", "solid Ag₂V₃TeS₆ from the Materials Project"]}, "unpaired_electrons": {"0": 1, "-1": 2}}, "ground_state": {"method": "r²SCAN+rVV10", "program": "our DFT code", "energy_above_hull_meV_per_atom": 37, "magnetic_order": "none"}, "notes_on_the_results": {"notes": ["Charges from +1 to −3 were calculated, in a supercell of 48 atoms whose images lie 10.2 Å apart. There, at one mean-value k-point, away from Γ, VASP relaxed 27 defect structures with PBEsol, and then, with r²SCAN+rVV10, the best at each charge that the defect held. A relaxation stops, often at its first step in the second functional, once it is predicted to gain under 4 meV more in the first or 8 meV in the second, and that gain is counted. One that runs out of steps may have up to 50 meV left. The size correction (after Kumagai and Oba) uses a static permittivity of 9.9 to 12.3 by axis, from our DFT code's perturbation theory with r²SCAN. That functional gives this crystal a direct gap of only 0.42 eV, so the permittivity is a rough one, from a coarse k-mesh that avoids the points of high symmetry.", "Aligned by the mean electrostatic potential, HSE06's valence-band top lies 0.39 eV below r²SCAN+rVV10's, and its conduction-band bottom 0.20 eV above r²SCAN+rVV10's, whose gap is 0.39 eV with the supercell's settings. These values leave out spin–orbit coupling, which hardly changes the ground state's gap. Unless it is said below, a deep level stays put while those edges move, so its depth changes by that edge's shift.", "No positive state was found to be stable in the gap (though the crossing (+1/0) lies only 0.02 eV inside the valence band).", "At a charge of 0, with one unpaired electron and 75% of the atoms' spin on one V, it has 2 S at 2.17 Å and 2 Te at 2.68 Å, where Ge had 2 S at 2.20 Å and 2 Te at 2.66 Å. At a charge of −1, with two unpaired electrons and 88% of the atoms' spin on one V, it has 2 S at 2.24 Å and 2 Te at 2.67 Å, where Ge had 2 S at 2.20 Å and 2 Te at 2.66 Å.", "These energies put the crystal 37 meV per atom above its competing phases of other formulas, so it is taken as level with them, which narrows the chemical potentials' range or fixes them.", "With the Fermi level at the valence-band top, the formation energy is 5.06 eV at a charge of −3. By these runs that charge is never stable, and in a larger cell the defect may not keep it.", "At a charge of −2, where it isn't stable, the last carriers may be the band's own, which only so small a cell holds near the defect. The level (0/−1) lies inside r²SCAN's own conduction band, and would leave the gap if it moved with that edge to HSE06's. The level (0/−1) lies so near the conduction-band bottom that the charge −1 may not be stable. Only the nearest neighbours are listed, so longer bonds may be left out."]}, "run_times": {"this_property": ["Our DFT code, r²SCAN single point, 2 runs (6 atoms): 9 s (64 k-points) and 15 s (240 k-points) on 4 vCPUs (AMD EPYC).", "Our DFT code, r²SCAN single point with band energies, 2 runs (6 atoms, 144 k-points): 9 s (bands at 4 k-points) and 29 s (bands at 162 k-points) on 4 vCPUs (AMD EPYC).", "Our DFT code, HSE06 single point with band energies (6 atoms, 135 k-points, bands at 1 k-point): 70 s on 16 vCPUs (AMD EPYC).", "Our DFT code, HSE06 single point (6 atoms, 135 k-points): 60 s on 16 vCPUs (AMD EPYC).", "Our DFT code, r²SCAN single point with band energies (6 atoms, 135 k-points, bands at 4 k-points): 11 s on 4 vCPUs (Intel Xeon 6975P-C).", "Our DFT code, r²SCAN DFPT permittivity and Born charges with their ground state (6 atoms, 48 k-points): 1.7 min on 4 vCPUs (AMD EPYC).", "Our DFT code, r²SCAN DFPT Γ-point phonons with their ground state (6 atoms, 48 k-points): 5.9 min on 4 vCPUs (AMD EPYC 9R45).", "pydefect, finite-size charge corrections, 30 runs: 2 to 3 s each on 4 vCPUs, summing to 67 s.", "Its runs, timed or not, include those on the perfect crystal, and any on an element, but not those behind its hull of competing phases."]}}